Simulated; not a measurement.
{"formula": "Ni2ZnIn", "space_group": "Fm-3m", "property": "optical response and colour of a metal", "method": {"name": "r²SCAN", "program": "dft", "known_error": "In our tests on 21 metals, its reflectance near 633 nm missed the measured one by 4 percentage points in the median, but by 19 to 28 in copper, TiN and AuAl₂, and in an earlier test by 38 in VN."}, "notes": ["The spectrum is that of independent particles, without local fields or spin–orbit coupling. The free electrons' damping isn't calculated, but taken as 0.1 eV. The transitions between bands are smeared by 0.1 eV, and their lifetimes, which would smooth peaks and dips, are left out.", "A reflectance is a flat surface's at normal incidence, and the colour is that of its mirror reflection in daylight. They and ε are means over polarisations. The film is free-standing and has that mean ε, and the sunlight is AM1.5G. The sphere is far smaller than the wavelength, and a value for a range is a mean over photon energy. The dip is the lowest clear local minimum from 390 to 750 nm, and its place is only rough.", "The lowest plasmon is taken as the first energy at which ε₁ rises through zero with an ε₂ under 2, or under 5 if that zero is sharp. The strongest peak of energy loss can lie far higher. Over 8 eV ε₁ often grazes zero, so the plasmon can be many eV wide, and another zero could have counted. Its energy hasn't been tested against measurement."], "structure": {"cell": {"a": 5.981}, "sites": [["Ni", "8c", 0.25, 0.25, 0.25], ["Zn", "4a", 0, 0, 0], ["In", "4b", 0.5, 0.5, 0.5]], "relaxed_in": "r²SCAN", "starting_structure": "a calculated one from the Alexandria database"}, "values": {"unscreened_plasma_energy_of_free_electrons_eV": 6.9, "lowest_plasmon_eV": 13.04, "interband_onset_eV": null, "reflectance_percent": {"450 nm": 24, "550 nm": 44, "633 nm": 55, "650 nm": 55}, "permittivity_at_633_nm": {"ε1": -4.8, "ε2": 9.8}, "dip_in_reflectance": {"wavelength_nm": 460, "reflectance_percent": 24}, "interband_ε2": {"0.5 eV": 5.3, "0.75 eV": 3.9, "1 eV": 7.0, "1.25 eV": 11, "1.5 eV": 11, "2 eV": 8.8, "3 eV": 7.0, "5 eV": 7.0}, "plasmonic_quality_−ε1/ε2_at_633_nm": 0.49, "colour_CIELAB": {"L*": 73, "a*": 4, "b*": 24, "C*": 25}, "sunlight_absorbed_by_an_opaque_piece_percent": 39, "daylight_through_a_10_nm_film_percent": 48, "absorption_of_a_small_sphere_in_water_um2_per_um3": {"400 to 700 nm": 24, "700 to 1350 nm": 7.6}, "mean_interband_ε2_from_800_to_2500_nm": 7.5}, "ground_state": {"method": "r²SCAN", "program": "dft", "energy_above_hull_meV_per_atom": 82, "magnetic_order": "none"}, "notes_on_the_results": {"notes": ["The mean ε₁ first rises through zero at 2.48 eV, but with an ε₂ of 6.0 that is too damped to count as a plasmon. The lowest zero that is sharp, or has little loss, is the plasmon at 13.04 eV.", "Up to 8 eV, the mean ε₂ of the transitions between bands has local peaks of 12 at 1.4 eV, 23 at 3.7 eV and 11 at 5.4 eV. It is already over 1 at 0.3 eV, the lowest energy that is looked at, so no onset is given. A clear window, in which it stays under 1 just above the plasmon, is looked for only where the plasmon lies under 5 eV.", "Between 0.5 and 5 eV, a small sphere of it in water absorbs with its most prominent peak at 2.39 eV, where its cross-section for each volume is 34 μm² per μm³ and ε is −0.83 + 6.5i. The sphere's plasmon needs ε₁ near −3.5 and a small ε₂."]}, "run_times": {"this_property": ["r²SCAN single point with independent-particle optics (4 atoms, 10×10×10 k-mesh, 60 bands, k·p interpolation between the k-points): 22 s on 4 vCPUs (AMD EPYC)."]}}